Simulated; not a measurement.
{"formula": "InSnF3", "space_group": "P2_1/m", "property": "band gap", "method": {"name": "HSE06, without phonons or spin–orbit coupling, but for the values that name the coupling", "program": "dft", "known_error": "In our tests on 31 oxides and halides of Zn, Cd, Ga, In, Ge, Sn or Sb, HSE06's gap was nearly always narrower than the measured one, by 0.55 eV on average."}, "notes": ["HSE06's band edges were sought on its k-mesh, at points where the ground state's bands lie at or near their edges, and where its own levels pointed to a narrower gap. So a place that symmetry doesn't fix is usually taken from those bands, and is only rough.", "The change that spin–orbit coupling makes to the gap is from HSE06 made self-consistent with it.", "Coordinates of k are in the reciprocal axes of the conventional cell."], "caution": "The crystal's structure or ground state is in some doubt; see the notes after the results.", "values": {"band_gap_eV": 2.2, "gap_type": "indirect", "valence_top_at": "zone-boundary point k = (0, 0, 0.5)", "conduction_bottom_at": "near k = (0, 0.07, 0)", "least_direct_gap_eV": 2.54, "least_direct_gap_at": "near k = (0.07, 0, −0.3)", "band_gap_with_spin_orbit_eV": 2.18, "least_direct_gap_with_spin_orbit_eV": 2.52}, "structure": {"cell": {"a": 4.388, "b": 5.875, "c": 7.453, "beta": 107.75}, "sites": [["In", "2e", 0.1216, 0.25, -0.0637], ["Sn", "2e", 0.7126, 0.25, 0.42], ["F", "2e", 0.1767, 0.25, 0.3507], ["F", "4f", 0.4078, 0.5132, 0.7939]], "relaxed_in": "r²SCAN+rVV10", "starting_structure": "a calculated one from the Alexandria database"}, "ground_state": {"method": "r²SCAN+rVV10", "program": "dft", "energy_above_hull_meV_per_atom": 106, "band_gap_eV": 1.78, "band_gap_with_spin_orbit_eV": 1.76, "magnetic_order": "none"}, "notes_on_the_results": {"notes": ["The remaining notes are on the crystal's structure and ground state.", "The crystal's relaxation moved far from the starting structure."]}, "run_times": {"this_property": ["HSE06 single point with band energies, 2 runs (10 atoms): 9 s (24 k-points, bands at 4 k-points) and 14 s (48 k-points, bands at 6 k-points) on 16 vCPUs (AMD EPYC).", "HSE06+SOC single point with band energies (10 atoms, 24 k-points, bands at 4 k-points): 45 s on 16 vCPUs (AMD EPYC).", "Together these used 18 vCPU-minutes."]}}